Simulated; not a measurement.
{"fragment": "CH3N(CH3)CH2C(CH3)O", "formula": "C5H11NO", "face": "NiSi(111)", "about": "Part of a network of reactions for the thermal atomic layer deposition of NiSi on itself. The slab was cut from the crystal at rev-vdW-DF2's lattice (a = 5.156, b = 3.364, c = 5.600 Å), and is 8.2 Å thick, with its lowest 57% of atoms held and Ni and Si outermost. In rev-vdW-DF2 it had the lowest surface energy, by only 1 to 3%, of 39 endings of 9 low-index faces that aren't polar, each in its smallest cell, at chemical potentials midway between those of the film's equilibria with its two neighbouring solids. In rev-vdW-DF2's tests of this slab with Cl, CO and an adatom, a finer k-mesh than the energies' moved an energy of adsorption by up to 0.01 eV (0.8%), a wider cell (where the site was the same) by 0.009 eV (0.7%), and more held layers by 0.03 eV (2.3%), where the percentages are of those energies' mean size.", "method": "Plane-wave PAW DFT. rev-vdW-DF2 made the structures and vibrations, from starts that learned potentials proposed, and r²SCAN+rVV10, optB88-vdW and RPBE are single points on those structures. optB88-vdW is close kin to rev-vdW-DF2, so their agreement shows little, and RPBE has no dispersion, so it binds large fragments too weakly. A star marks what is adsorbed. Each fragment is alone in its cell on a clean face, where a film that grows is crowded and rough. Energies are electronic, with no zero-point energy unless they say so. The slab is Ni42Si48, with its lowest 51 atoms held, in a cell of 1.16 nm² by 25 Å, with a dipole correction. Its k-mesh is 2×2 shifted for structures and 3×3 shifted for energies, which are extrapolated from a Gaussian smearing of 0.2 eV. Each energy had a search for lower electronic states. rev-vdW-DF2's also tested for a magnet, and the other methods have spin only where it found one. Free molecules and solids were relaxed in rev-vdW-DF2 too, in cells and meshes of their own, and each method has one cutoff for them and the slab. Atoms count as bonded within 1.22 times the sum of their covalent radii plus 0.1 Å, and hollows of different stacking aren't told apart. Wavenumbers are with the slab held still, so by the reduced mass the stretch of a bond to one of its atoms is too low, by up to about half where that atom is much the lighter.", "search": "The learned potential PET-MAD relaxed 112 starts, which were made by docking it at random sites. It then tried 96 changes to the lowest. Another learned potential relaxed 144 more starts. DFT relaxed 2 of the proposed structures.", "known_errors": ["Against 9 binding energies of H, O and small molecules on Ru, Rh and Ir, derived from measurements, the mean absolute error was 0.33 eV (29% of the mean size) in rev-vdW-DF2, 0.49 (43%) in r²SCAN+rVV10, 0.33 (29%) in optB88-vdW and 0.29 (25%) in RPBE. In rev-vdW-DF2, all of them were too strong. RPBE's error is mostly that of NH₃ and two alkanes, which it binds too weakly or not at all. In rev-vdW-DF2, 7 differences between them of over 0.2 eV (0.61 on average) were 25% off, and 100% had the right sign. So rev-vdW-DF2 missed our pass mark (0.2 eV and 25%, with differences under 50% off and 85% right in sign). Trends between faces are barely tested. No measured case had a halogen, a precursor or a large ligand, or was on Mo or a compound.", "A random 75 early fragments were searched again, about three times as hard and from another seed. In rev-vdW-DF2 that found a state over 0.1 eV lower (3% of a mean formation energy) in 6 of them, by at most 0.8 eV. The larger ones among them had had about 50 to 65 starts on PET-MAD, where later ones have 112."], "first_starts_that_became_something_else_on_PET-MAD": {"CH3C(CH2)O* + N(CH3)2*": 1}, "adsorption_energy_eV": {"reaction": "CH3N(CH3)CH2C(CH3)O(g) → CH3N(CH3)CH2C(CH3)O*", "rev-vdW-DF2": -2.74, "r²SCAN+rVV10": -3.17, "optB88-vdW": -2.8, "RPBE": -0.98, "range": "2.19 eV, 90% of their mean size (0.43 eV without RPBE)", "signs": "agree"}, "formation_energy_eV": {"reaction": "5 CH4(g) + H2O(g) + NH3(g) → CH3N(CH3)CH2C(CH3)O* + 7 H2(g)", "rev-vdW-DF2": 2.68, "r²SCAN+rVV10": 2.94, "optB88-vdW": 2.54, "RPBE": 5.39, "range": "2.85 eV, 84% of their mean size (0.40 eV without RPBE)", "signs": "agree"}, "desorption": {"about": "Whole, by detailed balance with an ideal gas, assuming that every collision sticks with no barrier, on 15 sites a nm². It may react sooner. The adsorbate's atoms vibrate harmonically on a rigid slab, with imaginary modes and those under 50 cm⁻¹ raised to that, which understates the entropy of what is loosely bound.", "°C": [200, 300, 400], "rev-vdW-DF2_zero_point_change_on_adsorbing_eV": 0.11, "free_energy_of_adsorption_at_10_Pa_eV": {"rev-vdW-DF2": [-1.04, -0.71, -0.37], "r²SCAN+rVV10": [-1.47, -1.13, -0.8], "optB88-vdW": [-1.1, -0.76, -0.42]}, "log10_rate_constant_per_s": {"rev-vdW-DF2": [-7.2, -2.3, 1.1], "r²SCAN+rVV10": [-11.8, -6.1, -2.1], "optB88-vdW": [-7.8, -2.8, 0.7], "range": [4.6, 3.8, 3.2]}, "unbound_at_this_structure_or_too_weakly_bound_for_a_rate_in": ["RPBE"]}, "in_rev-vdW-DF2": {"bonded": "C to 1 Si; O to 1 Si; N to 1 Si", "bonds_to_the_slab_Å": {"C5–Si(s)": [1.99], "O6–Si(s)": [1.7], "N10–Si(s)": [2.02]}, "own_bonds_Å": {"C1–C5": 1.53, "C5–O6": 1.44, "C5–C7": 1.54, "C7–N10": 1.51, "N10–C11": 1.5, "N10–C15": 1.5}, "bader_charge_e": -1.41, "bader_charges_e": {"C1": 0.01, "C5": -0.06, "O6": -1.32, "C7": 0.26, "N10": -1.12, "C11": 0.26, "C15": 0.27}, "work_function_eV": {"clean": 4.92, "with_it": 3.7}, "largest_move_of_a_slab_atom_Å": 0.28, "wavenumbers_cm-1": "91 121 146 165 215 228 242 268 280 286 320 337 382 398 469 523 565 627 810 844 899 931 960 980 1022 1076 1078 1124 1134 1172 1202 1296 1339 1354 1382 1403 1410 1414 1424 1428 1433 1439 1451 2890 2914 2932 2938 2968 2989 3012 3016 3024 3043 3064", "structure_Å": "C1 0.00 0.00 2.51; H2 -0.70 -0.70 2.04; H3 0.35 -0.43 3.46; H4 -0.54 0.94 2.71; C5 1.20 0.25 1.60; O6 1.89 -1.01 1.41; C7 2.07 1.29 2.33; H8 2.08 1.07 3.41; H9 1.58 2.27 2.19; N10 3.52 1.47 1.95; C11 4.34 0.40 2.60; H12 4.19 0.47 3.69; H13 4.02 -0.59 2.25; H14 5.40 0.57 2.36; C15 3.95 2.77 2.53; H16 3.37 3.59 2.08; H17 5.02 2.93 2.31; H18 3.79 2.75 3.62; Si(s) 0.59 0.86 -0.19; Si(s) 2.38 -1.46 -0.15; Si(s) 3.89 1.46 -0.04"}, "run_times": ["a search for a fragment's poses with the learned potential PET-MAD (108 atoms): 953 s on 16 vCPUs (Intel Xeon).", "relaxations with a learned potential, and not DFT (108 atoms): 35 s on one shared H100.", "rev-vdW-DF2 relaxation of a slab, 3 runs (90 to 108 atoms): 40 to 109 s each on 16 vCPUs (AMD EPYC, Intel Xeon).", "rev-vdW-DF2 single point on a slab, with a search for lower electronic states, 3 runs (90 to 108 atoms): 27 to 277 s each on 16 vCPUs (AMD EPYC).", "r²SCAN+rVV10 single point on a slab, with a search for lower electronic states, 2 runs (90 to 108 atoms): 126 to 149 s each on 16 vCPUs (AMD EPYC).", "optB88-vdW single point on a slab, with a search for lower electronic states, 2 runs (90 to 108 atoms): 44 to 67 s each on 16 vCPUs (AMD EPYC).", "RPBE single point on a slab, with a search for lower electronic states, 2 runs (90 to 108 atoms): 29 to 83 s each on 16 vCPUs (AMD EPYC, Intel Xeon).", "rev-vdW-DF2 force constants of an adsorbate by finite differences in the DFT code, 3 runs (108 atoms): 589 to 1,179 s each on 16 vCPUs (AMD EPYC, Intel Xeon)."]}